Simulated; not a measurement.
{"formula": "Pb2CdO2IBr", "space_group": "Cm", "property": "refractive index and optical absorption", "method": {"name": "r²SCAN with spin–orbit coupling, by independent particles, with the shift that would give HSE06's gap without the coupling, and without excitons, local fields or phonons", "program": "dft", "known_error": "In our tests it missed 15 measured gaps of compounds of Tl, Pb or Bi by 0.4 eV on average, mostly too low, and eight refractive indices were 4% too high."}, "notes": ["Each transition is smeared by 0.1 eV, which limits how well an onset is placed.", "Local fields would lower the index and the absorption most for light polarised perpendicular to its layers. In our tests on four layered semiconductors, that index less the one within the layers was 0.2 to 0.6 too high, so a large birefringence may be half the real one, and a small one many times too small or of the wrong sign.", "In our tests on five halides of Tl or Pb, HSE06's gap with the coupling was 0.4 to 1.0 eV narrower than the measured one.", "The remaining notes are on the crystal's structure and ground state.", "The gap of an oxide of Zn, Cd, In or tetravalent Sn in r²SCAN+rVV10 is often half the real one.", "With spin–orbit coupling a gap in r²SCAN+rVV10 is usually too narrow, so it needn't be nearer the real one than the gap without."], "structure": {"cell": {"a": 12.45, "b": 3.955, "c": 8.195, "beta": 122.82}, "sites": [["Pb", "2a", 0, 0, 0], ["Pb", "2a", 0.3805, 0, 0.561], ["Cd", "2a", 0.1874, 0, 0.7695], ["O", "2a", -0.0027, 0, 0.716], ["O", "2a", 0.3822, 0, 0.8409], ["I", "2a", 0.765, 0, 0.1035], ["Br", "2a", 0.6232, 0, 0.4781]], "relaxed_in": "r²SCAN+rVV10", "starting_structure": "a calculated one from the Open Quantum Materials Database"}, "values": {"refractive_index_at_long_wavelengths": 2.35, "electronic_permittivity": 5.5, "refractive_index_at_589_nm": 2.49, "refractive_index_at_589_nm_by_polarisation": {"at 46° from c": 2.39, "along b": 2.5, "at 13° from a": 2.57}, "birefringence_at_long_wavelengths": 0.133, "birefringence_at_589_nm": 0.181, "abbe_number": 12, "onset_of_direct_absorption_at_1_per_μm_eV": 2.97, "onset_above_band_gap_eV": 0.24, "onset_of_direct_absorption_at_10_per_μm_eV": 3.63, "direct_absorption_at_589_nm_per_μm": 0, "efficiency_of_an_ideal_solar_cell_0.5_μm_thick_by_direct_absorption_percent": 4.5}, "ground_state": {"method": "r²SCAN+rVV10", "program": "dft", "energy_above_hull_meV_per_atom": 5, "magnetic_order": "none"}, "notes_on_the_results": {"notes": ["Every transition is moved up by 0.47 eV, which without the coupling would make the least direct gap 3.20 eV, as in HSE06. The coupling narrows r²SCAN's least direct gap by 0.29 eV, to 2.44 eV, which the shift makes 2.90 eV. It narrows r²SCAN's band gap by 0.25 eV, and the same change turns the 2.98 eV in HSE06 into 2.73 eV.", "Some polarisation reaches 1 per μm at 2.90 eV, and at 3.19 eV all of them do, a spread of 0.28 eV. The first polarisation lies at 9° from a and the last at 22° from c, 89° apart.", "Up to 10 eV, the mean ε₂, smoothed by 0.1 eV, has peaks of 7.0 at 4.9 eV and 6.5 at 7.4 eV.", "Sunlight (AM1.5G) offers 3.7 mA/cm² above the band gap of 2.73 eV, of which a film 500 nm thick on a mirror, with no reflection at its front, absorbs 2.0 by direct transitions. With only the radiative loss of a perfect absorber with that gap, a film's efficiency would be 4.5%.", "Without the coupling, by the same functional and shift, absorption would reach 1 per μm at 3.27 eV, which is 0.29 eV above its band gap of 2.98 eV; the spread between polarisations would be 0.33 eV; the index at 589 nm would be 2.43; the Abbe number would be 14.4; a film's efficiency would be 2.1%."]}, "run_times": {"this_property": ["r²SCAN single point, 2 runs (7 atoms): 16 s (60 k-points) and 24 s (240 k-points) on 4 vCPUs (Intel Xeon).", "r²SCAN single point with band energies, 3 runs (7 atoms, 60 k-points): from 12 s (bands at 15 k-points) to 29 s (bands at 115 k-points) on 4 vCPUs (Intel Xeon), summing to 61 s.", "HSE06 single point with band energies (7 atoms, 72 k-points, bands at 4 k-points): 42 s on 16 vCPUs (Intel Xeon).", "r²SCAN+SOC single point with band energies (7 atoms, 60 k-points, with a search for the band edges over many further k-points): 15 s on 16 vCPUs (Intel Xeon).", "r²SCAN+SOC single point with independent-particle optics (7 atoms, 108 k-points, 2,916-point k-mesh for the optics, 148 bands): 8.3 min on 16 vCPUs (Intel Xeon).", "r²SCAN single point with independent-particle optics (7 atoms, 108 k-points, 2,916-point k-mesh for the optics, 74 bands): 1.8 min on 16 vCPUs (Intel Xeon).", "r²SCAN single point with independent-particle optics (7 atoms, 108 k-points, 74 bands, k·p interpolation between the k-points): 60 s on 4 vCPUs (Intel Xeon).", "Together these used 3.1 vCPU-hours."]}}